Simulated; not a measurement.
{"formula": "MnTi3Sn2(PO4)6", "space_group": "R3", "property": "effective masses", "method": {"name": "r²SCAN+U without spin–orbit coupling or phonons, as the bare bands' conductivity masses, averaged over each edge's carriers at 300 K", "program": "The DFT code and BoltzTraP2 26.3.1"}, "notes": ["A carrier's mass is the harmonic mean over directions.", "The distance to the next band is the least at one k-point, among the states within 0.1 eV of the edge.", "A density-of-states mass is that of one band with both spins which would hold as many carriers.", "The moments are held in their order, which a real crystal may have lost at 300 K. Another order, even of nearly the same energy, can halve or double a heavy mass.", "Values are capped at 50 mₑ. A heavier mass is only rough, and the interpolation's noise can make it far too light.", "These masses can depend strongly on the U, and with the same U two codes differed by a quarter in one of our tests. Real carriers in such a crystal may hop as small polarons, which are left out.", "Coordinates of k are in the reciprocal axes of the conventional cell.", "The remaining notes are on the crystal's structure and ground state.", "In our tests on oxides, the gap in r²SCAN with a U missed measured ones by 0.5 eV on average, and was about as often too wide as too narrow.", "r²SCAN+U can choose the wrong magnetic order, or give one to a crystal that really has none."], "caution": "Some of these results are doubtful; see the notes after them.", "structure": {"cell": {"a": 8.36, "c": 23.463}, "sites": [["Mn", "3a", 0, 0, 0.0083], ["Ti", "3a", 0, 0, 0.1926], ["Ti", "3a", 0, 0, 0.4962], ["Ti", "3a", 0, 0, 0.7016], ["Sn", "3a", 0, 0, 0.3315], ["Sn", "3a", 0, 0, 0.8734], ["P", "9b", 0.0041, 0.2966, 0.0981], ["P", "9b", 0.0544, 0.6747, 0.2652], ["O", "9b", -0.0208, 0.8021, 0.5439], ["O", "9b", -0.0097, 0.8204, 0.2594], ["O", "9b", 0.0624, 0.2111, 0.7479], ["O", "9b", 0.0936, 0.2479, 0.0509], ["O", "9b", 0.1283, 0.4972, 0.1167], ["O", "9b", 0.1747, 0.7232, 0.3182], ["O", "9b", 0.1613, 0.462, 0.8191], ["O", "9b", 0.1853, 0.7327, 0.6037]], "relaxed_in": "r²SCAN+U (U = 1.7 eV on Mn and 1.4 eV on Ti)", "starting_structure": "a calculated one from the Materials Project"}, "values": {"electron_mass_mₑ": "over 50", "electron_masses_by_direction_mₑ": {"in the ab plane": "over 50", "along c": "over 50"}, "electron_density_of_states_mass_mₑ": 29, "effective_density_of_conduction_states_at_300_K_per_cm3": 3.9e+21, "conduction_bottom_at": "near k = (0.13, 0.2, 0.73)", "distance_to_the_next_conduction_band_of_its_spin_eV": 0.0, "distance_to_the_conduction_bottom_of_the_other_spin_eV": 0.01, "hole_mass_mₑ": 29, "hole_masses_by_direction_mₑ": {"in the ab plane": 49, "along c": 16}, "hole_density_of_states_mass_mₑ": 17, "effective_density_of_valence_states_at_300_K_per_cm3": 1.7e+21, "valence_top_at": "near k = (0.13, 0.2, 0.73)", "distance_to_the_next_valence_band_of_its_spin_eV": 0.0, "distance_to_the_valence_top_of_the_other_spin_eV": 1.13}, "ground_state": {"method": "r²SCAN+U", "program": "dft", "energy_above_hull_meV_per_atom": 5, "magnetic_order": "ferromagnetic", "kind_of_order_is_decided_in_this_method": false}, "notes_on_the_results": {"notes": ["Electrons, whose edge lies at a point near k = (0.13, 0.2, 0.73): 130 mₑ in the ab plane and 84 along c, with a harmonic mean of 110. Their density-of-states mass, that of one band with both spins which would hold as many carriers as all their valleys do, is 28.7 mₑ. At the edge's own wavevector, the next band of its spin lies 0.04 eV higher. Among the states within 0.1 eV of the edge, that vertical distance falls to zero. The other spin's edge lies about 0.01 eV higher.", "A check of the slopes at some points suggests that the interpolation makes the holes about 10% too heavy.", "The remaining notes are on the crystal's structure and ground state.", "The magnetic order is undecided, since the lowest states are too close to rank with confidence. The spins lie 8.4 Å or more apart and hardly couple, so they would be paramagnetic at all but the lowest temperatures."], "on_the_method": {"known_error": "We have no test on magnets or on bands as narrow as its electrons' and holes', whose masses depend strongly on the functional and the U, and whose real carriers often hop as small polarons."}}, "run_times": {"this_property": ["r²SCAN+U single point with band energies, 6 runs (36 atoms, 128 k-points, spin-polarised): from 45 s (bands at 2 k-points) to 6.1 min (bands at 320 k-points) on 16 vCPUs (AMD EPYC), summing to 17 min.", "BoltzTraP2, band interpolation and Boltzmann transport (36 atoms, 14 bands, 121 irreducible k-points): 5 s on 4 vCPUs (Intel Xeon).", "Together these used 4.5 vCPU-hours."]}}